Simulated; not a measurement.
{"formula": "Ca2Rh5AgSi2", "space_group": "P4/mbm", "property": "relaxed structure and formation energy", "method": {"name": "r²SCAN", "program": "dft", "known_error": "On alloys and other crystals with few anions or none in our tests, it missed measured formation enthalpies by 0.05 eV per atom and volumes by 1.5% on average. Its competing phases and elements may have used any of our builds. Put on one zero, their energies agreed within 0.13 meV per atom in nine of ten, but about one magnetic run in fifty ended in another state."}, "notes": ["A learned potential took the relaxation's first steps, and DFT finished it. No distortion of lower symmetry was looked for, except any that an order of spins or orbitals brings, so the crystal may be unstable against one.", "The hull is built from a list of measured and predicted phases of these elements, in the same method. Most of those were relaxed by a learned potential and then loosely by DFT, which in a few left the potential's cell as it was.", "In our tests the cohesive energies of 22 transition metals missed by 0.4 eV per atom on average, and a compound carries its elements' errors in proportion.", "The states at the Fermi level are averaged over about 0.1 eV.", "A label such as Rh1 counts that element's sites, in the structure's order.", "The formation energy is relative to fcc Ca, fcc Rh, fcc Ag and diamond Si.", "Our list of phases has no other structure of this formula, so none was compared."], "structure": {"cell": {"a": 9.956, "c": 3.303}, "sites": [["Ca", "4g", 0.174, 0.674, 0], ["Rh", "2c", 0, 0.5, 0.5], ["Rh", "8j", 0.069, 0.2174, 0.5], ["Ag", "2a", 0, 0, 0], ["Si", "4g", 0.3739, 0.8739, 0]], "relaxed_in": "r²SCAN", "before_relaxation": {"source": "a calculated one from the Alexandria database", "space_group": "P4/mbm", "cell": {"a": 10.019, "c": 3.342}, "sites": [["Ca", "4g", 0.1738, 0.6738, 0], ["Rh", "2c", 0, 0.5, 0.5], ["Rh", "8j", 0.0691, 0.2173, 0.5], ["Ag", "2a", 0, 0, 0], ["Si", "4g", 0.3732, 0.8732, 0]]}}, "values": {"formation_energy_eV_per_atom": -0.666, "energy_above_hull_meV_per_atom": 68, "cohesive_energy_eV_per_atom": 5.02, "band_gap_eV": 0.0, "states_at_fermi_level_per_eV_per_atom": 0.47, "unenhanced_sommerfeld_coefficient_mJ_per_K2_per_mol_of_atoms": 1.11, "density_g_per_cm3": 7.7, "volume_Å3_per_atom": 16.37, "magnetic_order": "none", "dimensions_of_bonding": 3, "is_polar": false, "nearest_neighbours_Å": {"Rh–Si": 2.34, "Ca–Si": 2.81, "Rh–Ag": 2.81}, "neighbours": {"Ca": "3 Si (1 at 2.81 and 2 at 3.03 Å), 10 Rh (2 at 2.95, 4 at 3.08 and 4 at 3.12 Å) and 2 Ca at 3.30 Å", "Rh1": "4 Si at 2.42 Å, 4 Rh at 2.90 Å and 4 Ca at 2.95 Å", "Rh2": "2 Si at 2.34 Å (90° apart), 2 Ag at 2.81 Å, 2 Rh at 2.90 and 3.01 Å and 4 Ca (2 at 3.08 and 2 at 3.12 Å)", "Ag": "8 Rh at 2.81 Å [cube]", "Si": "6 Rh (4 at 2.34 and 2 at 2.42 Å) and 3 Ca (1 at 2.81 and 2 at 3.03 Å)"}, "shortest_distances_of_other_pairs_Å": {"Ag–Ag": 3.3, "Si–Si": 3.3, "Ca–Ag": 3.68, "Ag–Si": 3.93}, "lowest_mixture_of_other_formulas": [{"formula": "Ca5Rh19Si12", "space_group": "P-62m", "share_of_atoms": 0.6, "formation_energy_eV_per_atom": -0.978, "structure_is_by_analogy": true}, {"formula": "CaRh2", "space_group": "P6_3/mmc", "share_of_atoms": 0.275, "formation_energy_eV_per_atom": -0.448, "structure_is_by_analogy": true}, {"formula": "Ca2Ag7", "space_group": "Cmcm", "share_of_atoms": 0.113, "formation_energy_eV_per_atom": -0.218, "structure_is_from": "the Materials Project"}, {"formula": "Ag", "share_of_atoms": 0.013}], "energy_above_that_mixture_meV_per_atom": 68}, "notes_on_the_results": {"notes": ["No lower state came from starting with parallel spins."]}, "run_times": {"relaxation_and_ground_state": ["The learned potential PET-MAD, first guess at the structure, which DFT may not use (20 atoms): 15 s on 4 vCPUs (AMD EPYC).", "r²SCAN single point, 2 runs (20 atoms): 22 s (108 k-points, light settings) and 29 s (32 k-points, spin-polarised) on 4 vCPUs (Intel Xeon).", "r²SCAN single point, 3 runs (20 atoms): from 11 s (108 k-points, spin-polarised, light settings) to 28 s (288 k-points) on 16 vCPUs (Intel Xeon), summing to 61 s.", "r²SCAN relaxation, 2 runs (20 atoms): 16 s (112 k-points, 9 steps) and 17 s (288 k-points, 5 steps) on 16 vCPUs.", "r²SCAN single point with band energies (20 atoms, 144 k-points, bands at 84 k-points): 25 s on 16 vCPUs (Intel Xeon).", "Together these used 36 vCPU-minutes."]}}